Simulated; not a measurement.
{"property": "binding of a point defect to a dislocation", "host": "GaSb", "host_structure": "zinc-blende", "dislocation": "30° Shockley partial", "burgers_vector": "1/6⟨112⟩, 2.50 Å long", "line": "⟨110⟩", "glide_plane": "{111}", "core": "Sb core", "form": "glide set, with its core atoms paired along the line", "defect": "Ge in place of Sb", "series": ["Substitutes for Sb, and its vacancy, at the 30° Shockley partial (Sb core) in GaSb, by defect", "Ge in place of Sb at the dislocations of GaSb, by dislocation"], "definition": "The defect's energy in the perfect crystal less that at its best place found at the core, each over the same cell without it, so that a positive value means attraction. The defect is defined by the atoms added and removed, and may take any shape. The main value has the Fermi level at the middle of each method's own gap, and on each side the charge that HSE06 makes stable there, among those found. The cores' own bands keep their filling.", "cell": "A periodic cell of 576 atoms, 17.3 Å long along the line, has two straight dislocations of opposite sign, joined by a ribbon of intrinsic stacking fault. Each lies 21 Å from the nearest other, and the cell was strained to cancel its mean stress, except along the line. The two cores are chemically unlike, and can carry opposite charges, which shifts each one's electrostatic potential. One dislocation takes the defect.", "method": "Plane-wave PAW DFT in our DFT code, at 0 K, with no vibrations or spin–orbit coupling. Every run has a cutoff of 330 eV (the middle of its fade, and below the program's default for many elements), with our DFT code's larger frozen core for Sb, and Gaussian smearing of 0.01 eV. r²SCAN relaxed the structures, at its own lattice. The values in HSE06 and a dielectric-dependent r²SCAN hybrid (6.4% exact exchange, which is 1/ε∞ in r²SCAN) are single points on those. Each supercell's energy follows our DFT code's search for lower electronic states, magnetic ones included. The reference is a perfect supercell of 576 atoms with the same length along the line. Forces are under 0.02 eV/Å, at the k-point (¼, ¼, ¼). Charged cells have Kumagai and Oba's correction, with r²SCAN's static permittivity (a mean of 16.8), and the two cells are aligned by the potential at the atoms farthest from the cores. A charge counts only where our own test finds its carriers bound to the defect, and not spread through the cell or along a core. A carrier that only a hybrid's own relaxation would trap is missed.", "search": "At the core the learned potential PET-MAD made 64 relaxations, from unlike sites and from random leaps. At each charge of the main search another learned potential relaxed 44 starts. DFT relaxed 8 structures: the lowest of those and some sites picked for their strain or bonding, and at other charges its own lowest and some with a bond opened. The perfect crystal was searched likewise, with 3 in DFT.", "known_errors": "This kind of calculation missed its small check against measurements. In Si, r²SCAN binds neutral O 44% and neutral B 90% more strongly than measured, and neutral Au 53% more weakly, though measurements average over sites. A weaker check of sites, mostly against images of nitride alloys, passed with 9 of 10: in eight cases in GaN, AlN and diamond (four from one experiment) r²SCAN puts the solute on the observed side of the core, as its size alone would, and in GaN it picks the dislocation that gathers more Al, but not the one that gathers more Mg. Binding energies in other hosts, and the charge levels, are unchecked. In 15 repeats, a cell with 1.8 times the atoms changed r²SCAN's binding by 0.025 eV (3%) on average, and by up to 0.08 eV (20%) for a charged dopant in GaAs. In 5, a longer line changed it by 0.016 eV (1%) on average. In 29 random cases, two searches from different seeds, one twice as wide and neither with exchanges of atoms, gave main values within 0.05 eV in 25. For a vacancy and an interstitial in SiC they differed by 0.6 and 0.7 eV (19 and 66%). In 6 cases the energy at some charge differed by over 0.1 eV, so the other charges and the levels are less sure. On 67 bindings in 14 semiconductors, r²SCAN in VASP differed by 0.024 eV (2%) on average, and at most by 0.18 eV (43%), for Cu in InP. That leaves out five in which VASP ended in another spin state, and those in which it gave no value. In 58 tests of r²SCAN, PBEsol and RPBE on small cells, these settings gave forces within 0.5% of those at 600 eV with the default cores.", "doubts": ["A charged defect's binding here includes the electrostatic potential of a charged line, which depends on the distance to the other core, and in a real crystal on its screening.", "Some of these results are doubtful; see the notes after them."], "charge": {"at_the_core": -1, "in_the_perfect_crystal": -1}, "binding_energy_eV": {"r²SCAN": 0.25, "HSE06": 0.29, "dielectric-dependent r²SCAN hybrid": 0.27}, "agreement": "All find attraction. They span 0.04 eV, or 15% of their mean size.", "by_charge": {"+1": {"r²SCAN at the core": "leaves holes in a band", "r²SCAN in the perfect crystal": "leaves holes in a band"}, "0": {"r²SCAN at the core": "leaves holes in a band", "r²SCAN in the perfect crystal": "leaves holes in a band"}, "−1": {"r²SCAN at the core": "3 Ga + 1 Sb at 2.43–2.78 Å, 0.0 μB", "r²SCAN in the perfect crystal": "4 Ga at 2.46 Å, 0.0 μB", "binding_eV": {"r²SCAN": 0.25, "HSE06": 0.29}}}, "charge_levels": {"about": "Transitions between the charges that count, in eV above the perfect crystal's valence edge, so with no shallow, hydrogen-like ones. HSE06 has only the charges that r²SCAN makes stable in or near its gap, at the core or in the crystal. The core's are given only within the window in which the clean core stays neutral, as judged by the clean array's bands and by opening a bond to trap two carriers.", "r²SCAN": {"crystal's_gap": 0.42, "in_the_perfect_crystal": "none found", "window": [0.09, 0.36], "at_the_core": "none found", "binding_eV_with_the_Fermi_level_at_the_window's_ends": [0.25, 0.25]}, "HSE06": {"crystal's_gap": 0.78, "in_the_perfect_crystal": "none found", "window": [0.1, 0.65], "at_the_core": "none found", "binding_eV_with_the_Fermi_level_at_the_window's_ends": [0.29, 0.29]}}, "by_place": {"about": "r²SCAN's binding at each unlike place that it relaxed, with the charge −1 there and in the perfect crystal.", "columns": ["x from the core's middle (Å)", "y", "the clean site's volume (% over the crystal's)", "nearest atoms", "binding (eV)"], "rows": [[-0.1, -1.2, 8.7, "3 Ga + 1 Sb at 2.43–2.78 Å", 0.25], [-0.2, -1.2, 8.0, "3 Ga + 1 Sb at 2.43–2.79 Å", 0.25], [1.2, -4.7, -4.3, "4 Ga at 2.41–2.45 Å", 0.15], [10.6, 9.6, 0.1, "4 Ga at 2.46 Å", 0.01, "between the dislocations"]]}, "structures_in_r²SCAN": {"about": "Of the main states. Atoms are given in Å from the guest, with z along the line, and at the core y normal to {111}. The crystal's nearest neighbours are 2.66 Å apart. A Löwdin charge depends on its basis, and suits only a comparison of the two places.", "clean_core": {"period_ang": 8.67, "in_8.67_ang_of_line": {"rings_of_3_4_5_or_7_atoms": {"5": 3}, "atoms_without_their_four_usual_neighbours": {"Sb bonded to 3 Ga and 1 Sb": 2}}, "shortest_and_longest_bonds_ang": {"Ga–Sb": [2.61, 2.76], "Sb–Sb": [2.93, 2.93]}, "least_and_greatest_bond_angle_deg": [92, 123]}, "at_the_core": {"ang_from_the_core's_middle": 1.2, "side": "the extra half-plane's (compressed)", "clean_site's_Voronoi_volume_percent_over_the_crystal's": 8.7, "clean_site's_neighbours": {"Ga": 3, "Sb": 1}, "electron's_potential_energy_at_the_clean_site_over_the_far_atoms'_eV": -0.37, "nearest_atoms": "3 Ga + 1 Sb at 2.43–2.78 Å", "ang_off_its_site": 0.01, "host_atoms_that_moved_over_0.3_bonds": 0, "Lowdin_charge_e": -0.07, "moment_added_to_the_cell_muB": 0.0, "charge_correction_eV": 0.04, "atoms": ["Ge 0.00 0.00 0.00", "Ga 2.18 1.04 0.25", "Ga -0.04 -2.39 0.58", "Ga -2.06 1.06 0.93", "Sb -0.08 0.02 -2.78", "Sb -3.69 0.24 -1.06", "Sb 1.24 -3.51 -1.47", "Sb 3.62 0.21 -1.82", "Ga -2.41 1.14 -3.18", "Sb 1.97 3.69 -0.18", "Sb 3.39 0.21 2.51", "Sb -2.50 -3.36 0.87", "Ga -0.06 -2.53 -3.52", "Sb -1.93 3.71 1.52", "Sb 1.12 -3.27 2.81", "Ga 2.15 1.08 -3.88", "Ga -3.76 -2.43 -1.23", "Sb -3.41 0.23 3.14", "Ga 3.65 -2.45 -1.71"]}, "in_the_perfect_crystal": {"nearest_atoms": "4 Ga at 2.46 Å", "ang_off_its_site": 0.0, "host_atoms_that_moved_over_0.3_bonds": 0, "Lowdin_charge_e": -0.1, "moment_added_to_the_cell_muB": 0.0, "charge_correction_eV": 0.04, "atoms": ["Ge 0.00 0.00 0.00", "Ga 2.32 0.82 0.00", "Ga 0.00 -2.46 0.00", "Ga -1.16 0.82 2.01", "Ga -1.16 0.82 -2.01", "Sb 1.23 -3.51 2.14", "Sb 3.72 0.01 2.14", "Sb 3.72 0.01 -2.14", "Sb 1.23 -3.51 -2.14", "Sb 2.49 3.50 0.00", "Sb -2.47 -3.51 0.00", "Sb -3.71 0.01 -2.16", "Sb -1.25 3.50 2.16", "Sb -3.71 0.01 2.16", "Sb -1.25 3.50 -2.16", "Sb -0.02 0.01 4.30", "Sb -0.01 0.01 -4.30"]}}, "notes_on_the_results": {"doubts": ["Our DFT code warned of gap_may_close in HSE06 and the dielectric-dependent r²SCAN hybrid."]}, "run_times": ["r²SCAN relaxation of the host alone in the dipole's cell, with a search for lower electronic states, in our DFT code (576 atoms): 65 s on one H100.", "a search of a defect's sites and shapes, with the learned potential PET-MAD, 2 runs (576 atoms): 206 to 265 s each on 16 vCPUs (AMD EPYC).", "r²SCAN relaxation of the defect in the dipole's cell, with a search for lower electronic states, in our DFT code, 8 runs (576 atoms): 62 to 128 s each on one H100.", "relaxations with a learned potential, and not DFT, 6 runs (576 atoms): 3 to 6 s each on one shared H100.", "HSE06 single point of the defect in the dipole's cell, with a search for lower electronic states, in our DFT code, 2 runs (576 atoms): 128 to 129 s each on one H100.", "HSE06 single point of the host alone in the dipole's cell, with a search for lower electronic states, in our DFT code (576 atoms): 136 s on one H100.", "r²SCAN relaxation of carriers that the clean core traps, in the dipole's cell, with a search for lower electronic states, in our DFT code, 2 runs (576 atoms): 65 to 72 s each on one H100.", "HSE06 single point of carriers that the clean core traps, in the dipole's cell, with a search for lower electronic states, in our DFT code (576 atoms): 144 s on one H100.", "dielectric-dependent r²SCAN hybrid single point of the defect in the dipole's cell, with a search for lower electronic states, in our DFT code (576 atoms): 165 s on one H100.", "dielectric-dependent r²SCAN hybrid single point of the host alone in the dipole's cell, with a search for lower electronic states, in our DFT code (576 atoms): 178 s on one H100.", "r²SCAN relaxation of the host alone in the perfect supercell, with a search for lower electronic states, in our DFT code (576 atoms): 57 s on one H100.", "r²SCAN relaxation of the defect in the perfect supercell, with a search for lower electronic states, in our DFT code, 3 runs (576 atoms): 58 to 71 s each on one H100.", "HSE06 single point of the defect in the perfect supercell, with a search for lower electronic states, in our DFT code (576 atoms): 144 s on one H100.", "HSE06 single point of the host alone in the perfect supercell, with a search for lower electronic states, in our DFT code (576 atoms): 136 s on one H100.", "dielectric-dependent r²SCAN hybrid single point of the defect in the perfect supercell, with a search for lower electronic states, in our DFT code (576 atoms): 163 s on one H100.", "dielectric-dependent r²SCAN hybrid single point of the host alone in the perfect supercell, with a search for lower electronic states, in our DFT code (576 atoms): 161 s on one H100."]}